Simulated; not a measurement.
{"formula": "Mg2Pt9Cu", "space_group": "P4/mmm", "property": "relaxed structure and formation energy", "method": {"name": "r²SCAN", "program": "our DFT code", "known_error": "On alloys and other crystals with few anions or none in our tests, it missed measured formation enthalpies by 0.05 eV per atom and volumes by 1.5% on average. Its competing phases and elements may have used any of our builds. Put on one zero, their energies agreed within 0.13 meV per atom in nine of ten, but about one magnetic run in fifty ended in another state."}, "notes": ["A learned potential took the relaxation's first steps, and DFT finished it. No distortion of lower symmetry was looked for, except any that an order of spins or orbitals brings, so the crystal may be unstable against one.", "The values with spin–orbit coupling rest on a further run, with no atom moved. All the others leave it out. In our tests on six compounds, our DFT code and VASP differed by 0.01 eV per atom on average in the coupling's effect on the formation energy.", "The hull is built from a list of measured and predicted phases of these elements, in the same method. Most of those were relaxed by a learned potential and then loosely by DFT, which in a few left the potential's cell as it was.", "In our tests the cohesive energies of 22 transition metals missed by 0.4 eV per atom on average, and a compound carries its elements' errors in proportion.", "The states at the Fermi level are averaged over about 0.1 eV.", "A label such as Pt1 counts that element's sites, in the structure's order.", "The formation energy is relative to hcp Mg, fcc Pt and fcc Cu.", "Our list of phases has no other structure of this formula, so none was compared."], "structure": {"cell": {"a": 3.907, "c": 11.729}, "sites": [["Mg", "2g", 0, 0, 0.3312], ["Pt", "1c", 0.5, 0.5, 0], ["Pt", "2e", 0, 0.5, 0.5], ["Pt", "2h", 0.5, 0.5, 0.3318], ["Pt", "4i", 0, 0.5, 0.1628], ["Cu", "1a", 0, 0, 0]], "relaxed_in": "r²SCAN", "before_relaxation": {"source": "a calculated one from the Alexandria database", "space_group": "P4/mmm", "cell": {"a": 3.945, "c": 11.831}, "sites": [["Mg", "2g", 0, 0, 0.3312], ["Pt", "1c", 0.5, 0.5, 0], ["Pt", "2e", 0, 0.5, 0.5], ["Pt", "2h", 0.5, 0.5, 0.3318], ["Pt", "4i", 0, 0.5, 0.1629], ["Cu", "1a", 0, 0, 0]]}}, "values": {"formation_energy_eV_per_atom": -0.465, "energy_above_hull_meV_per_atom": 0, "cohesive_energy_eV_per_atom": 5.33, "band_gap_eV": 0.0, "states_at_fermi_level_per_eV_per_atom": 0.85, "unenhanced_sommerfeld_coefficient_mJ_per_K2_per_mol_of_atoms": 2.01, "density_g_per_cm3": 17.32, "volume_Å3_per_atom": 14.92, "magnetic_order": "none", "formation_energy_with_spin_orbit_eV_per_atom": -0.44, "band_gap_with_spin_orbit_eV": 0.0, "states_at_fermi_level_with_spin_orbit_per_eV_per_atom": 0.83, "dimensions_of_bonding": 3, "is_polar": false, "nearest_neighbours_Å": {"Pt–Cu": 2.73, "Pt–Pt": 2.73, "Mg–Pt": 2.76}, "neighbours": {"Mg": "12 Pt (4 at 2.76 and 8 at 2.78 Å) [cuboctahedron]", "Pt1": "8 Pt at 2.73 Å and 4 Cu at 2.76 Å [cuboctahedron]", "Pt2": "8 Pt (4 at 2.76 and 4 at 2.78 Å) and 4 Mg at 2.78 Å [cuboctahedron]", "Pt3": "4 Mg at 2.76 Å and 8 Pt at 2.78 Å [cuboctahedron]", "Pt4": "8 Pt (2 at 2.73, 4 at 2.76 and 2 at 2.78 Å), 2 Cu at 2.73 Å and 2 Mg at 2.78 Å [cuboctahedron]", "Cu": "12 Pt (8 at 2.73 and 4 at 2.76 Å) [cuboctahedron]"}, "shortest_distances_of_other_pairs_Å": {"Mg–Cu": 3.88, "Mg–Mg": 3.91, "Cu–Cu": 3.91}, "lowest_mixture_of_other_formulas": [{"formula": "Mg4Pt15Cu", "space_group": "P4/mmm", "share_of_atoms": 0.556, "formation_energy_eV_per_atom": -0.529, "structure_is_by_analogy": true}, {"formula": "MgPt6Cu", "space_group": "P4/mmm", "share_of_atoms": 0.444, "formation_energy_eV_per_atom": -0.385, "structure_is_from": "Alexandria"}], "energy_above_that_mixture_meV_per_atom": 0}, "notes_on_the_results": {"notes": ["The relaxed crystal is itself among the listed phases, one from Alexandria.", "No lower state came from starting with parallel or opposed spins."]}, "run_times": {"relaxation_and_ground_state": ["The learned potential PET-MAD, first guess at the structure, which DFT may not use (12 atoms): 8 s on 4 vCPUs (AMD EPYC).", "Our DFT code, r²SCAN single point, 11 runs (12 atoms): from 15 s (50 k-points, spin-polarised) to 27 s (243 k-points, spin-polarised, light settings) on 4 vCPUs (AMD EPYC), summing to 4.2 min.", "Our DFT code, r²SCAN single point, 2 runs (12 atoms, 243 k-points, spin-polarised, light settings): 13 to 14 s each on 16 vCPUs (AMD EPYC).", "Our DFT code, r²SCAN relaxation, 2 runs (12 atoms, 4 steps): 10 s (196 k-points) and 13 s (486 k-points) on 16 vCPUs (AMD EPYC).", "Our DFT code, r²SCAN single point with band energies (12 atoms, 256 k-points, bands at 126 k-points): 16 s on 16 vCPUs (AMD EPYC).", "Our DFT code, r²SCAN single point with density of states (12 atoms, 128 k-points, 1,024-point k-mesh for the density of states): 35 s on 4 vCPUs (AMD EPYC).", "Our DFT code, r²SCAN+SOC single point with density of states (12 atoms, 128 k-points, 1,024-point k-mesh for the density of states): 29 s on 16 vCPUs (AMD EPYC).", "Together these used 45 vCPU-minutes."]}}